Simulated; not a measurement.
{"formula": "K2Mg2AsP", "space_group": "P4mm", "property": "point defect", "of": {"defect": "Mg on K's site", "site": ["K", "1b", 0.5, 0.5, 0.2791]}, "method": {"name": "r²SCAN+rVV10 supercell at one k-point, searched from several starting structures in PBEsol, corrected for its size, and set against HSE06's band edges", "program": "VASP 6.6.1, with our DFT code for the band edges and the permittivity, and pydefect 0.10.1 for the correction"}, "notes": ["Charges from +1 to −1 were calculated, in a supercell of 48 atoms whose images lie 11.8 Å apart. There, at one mean-value k-point, away from Γ, VASP relaxed 13 defect structures with PBEsol, and then, with r²SCAN+rVV10, the best at each charge that the defect held. A relaxation stops, often at its first step in the second functional, once it is predicted to gain under 4 meV more in the first or 8 meV in the second, and that gain is counted. One that runs out of steps may have up to 50 meV left. The size correction (after Kumagai and Oba) uses a static permittivity of 8.2 to 11.2 by axis. Of two sites it is on the one that is lowest at a charge of +1, by 0.27 eV in PBEsol. Its other charges were started only there, and on another site its levels may differ.", "Only the nearest neighbours are listed, so longer bonds may be left out.", "The remaining notes are on the crystal's structure and ground state.", "The gap in r²SCAN+rVV10 is typically 20 to 30% too narrow, by our tests."], "values": {"host_band_gap_eV": 2.27, "stable_charges": [1, 0, -1], "transition_levels": [{"charges": "+1/0", "above_valence_band_eV": 1.51, "below_conduction_band_eV": 0.76}, {"charges": "0/-1", "above_valence_band_eV": 2.0, "below_conduction_band_eV": 0.27}], "formation_energy_with_fermi_level_at_valence_band_top_eV": {"+1": -0.14, "0": 1.37, "-1": 3.37}, "formation_energy_with_fermi_level_in_mid_gap_eV": 1.0, "growth_for_these_energies": {"favours_the_defect": "most", "chemical_potentials_from_elements_at_0_K_eV": {"Mg": 0.0, "K": -0.42}, "in_equilibrium_with": ["elemental Mg", "solid KMgP from the Materials Project", "solid Mg₃P₂ from the Materials Project"]}, "opposite_growth": {"chemical_potentials_from_elements_at_0_K_eV": {"Mg": -1.28, "K": -0.3}, "in_equilibrium_with": ["solid KMgAs from the Materials Project", "solid KMgP from the Materials Project", "solid K₃As from the Materials Project", "solid K₅As₂P₂ (structure by analogy)"], "adds_to_formation_energy_eV": 1.4}, "unpaired_electrons": {"+1": 0, "0": 1, "-1": 0}, "capture_of_a_carrier": {"charge_before": 0, "captures": "hole", "zero_phonon_line_eV": 1.51, "relaxation_energy_eV": 0.49, "mean_phonon_energy_meV": 20, "huang_rhys_factor": 24.1, "classical_barrier_to_nonradiative_capture_eV": 0.53, "emission_peak_if_radiative_eV": 1.02, "emission_width_at_300_K_eV": 0.38}}, "structure": {"cell": {"a": 4.481, "c": 7.607}, "sites": [["K", "1a", 0, 0, 0], ["K", "1b", 0.5, 0.5, 0.2791], ["Mg", "2c", 0.5, 0, 0.645], ["As", "1a", 0, 0, 0.4495], ["P", "1b", 0.5, 0.5, 0.8278]], "relaxed_in": "r²SCAN+rVV10", "starting_structure": "a calculated one from the Open Quantum Materials Database"}, "ground_state": {"method": "r²SCAN+rVV10", "program": "our DFT code", "energy_above_hull_meV_per_atom": 2, "magnetic_order": "none"}, "notes_on_the_results": {"notes": ["Aligned by the mean electrostatic potential, HSE06's valence-band top lies 0.25 eV below r²SCAN+rVV10's, and its conduction-band bottom level with r²SCAN+rVV10's, whose gap is 2.03 eV with the supercell's settings. Unless it is said below, a deep level stays put while those edges move, so its depth changes by that edge's shift.", "At a charge of +1, it has 4 Mg at 3.00 Å, 4 As at 3.04 Å and 1 P at 3.12 Å, where K had 4 As at 3.42 Å, 2 P at 3.43 to 4.17 Å, 4 Mg at 3.57 Å and 4 K at 3.81 Å (of which 4 K are now 4.31 Å away and 1 P is now 4.53 Å away), and lies 1.0 Å off the site. At a charge of 0, with one unpaired electron and 35% of the atoms' spin on one Mg, it has 4 As at 3.18 to 3.21 Å, 4 Mg at 3.21 Å, 1 P at 3.60 Å and 4 K at 3.97 Å, where K had 4 As at 3.42 Å, 2 P at 3.43 to 4.17 Å, 4 Mg at 3.57 Å and 4 K at 3.81 Å (of which 1 P is now 4.18 Å away), and lies 0.6 Å off the site. At a charge of −1, it has 4 Mg at 3.37 Å, 4 As at 3.38 Å, 8 K at 3.72 to 4.43 Å and 2 P at 3.92 Å, where K had 4 As at 3.42 Å, 2 P at 3.43 to 4.17 Å, 4 Mg at 3.57 Å and 8 K at 3.81 to 4.48 Å, and lies 0.3 Å off the site.", "These energies put the crystal 2 meV per atom above its competing phases of other formulas, which is within the functional's error, so it is taken as level with them, which narrows the chemical potentials' range or fixes them.", "At a charge of 0 the defect can capture a hole from the valence-band top, which frees 1.51 eV. The atoms then move, by 2.9 amu^½ Å in mass-weighted distance, and give 0.49 eV to phonons, so the emission peaks at 1.02 eV. Of that relaxation, 0.15 eV is the correction for the cell's size, mostly for the ions' polarisation beyond it. The motion and its forces are only those within the cell. By the forces that set off that motion, the phonons' mean energy is 20 meV, and so the Huang–Rhys factor is 24. That makes the band 0.24 eV wide at half its height in the cold, and 0.38 eV at 300 K. The two states' parabolas cross 0.53 eV up, which is the classical barrier to capture without light. Any error in HSE06's gap passes into these energies. Stiff modes rule the phonons' mean energy, so the Huang–Rhys factor is a lower bound. In our tests in GaN, this method's emission peaks were 0.15 to 0.9 eV too low.", "With the Fermi level less than 0.14 eV above the valence-band top its energy is below zero, so it would form until it had pushed the Fermi level back."], "on_the_method": {"known_error": "This sort of defect wasn't checked systematically, but donors' levels deeper than 0.1 eV were 0.4 eV from measured ones on average, and anion vacancies' 0.6 eV; formation energies were 0.5 eV off for Schottky and Frenkel pairs, nearly all in halides, and a like calculation of neutral oxygen vacancies was 0.8 eV off."}}, "run_times": {"this_property": ["Our DFT code, r²SCAN single point, 2 runs (6 atoms): 7 s (75 k-points) and 12 s (294 k-points) on 4 vCPUs (Intel Xeon).", "Our DFT code, r²SCAN single point with band energies, 3 runs (6 atoms): from 5 s (128 k-points, bands at 4 k-points) to 18 s (75 k-points, bands at 64 k-points) on 4 vCPUs, summing to 29 s.", "Our DFT code, HSE06 single point with band energies (6 atoms, 75 k-points, bands at 2 k-points): 14 s on 16 vCPUs (AMD EPYC).", "Our DFT code, r²SCAN DFPT Γ-point phonons, permittivity and Born charges with their ground state (6 atoms, 100 k-points, further k-points of its own for the field's response): 39 s on 4 vCPUs (AMD EPYC).", "pydefect, finite-size charge corrections, 14 runs: 2 to 3 s each on 4 vCPUs (AMD EPYC), summing to 32 s.", "Its runs, timed or not, include those on the perfect crystal, and any on an element, but not those behind its hull of competing phases."]}}